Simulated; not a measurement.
{"formula": "Mg3Si4O10(O2)", "space_group": "Cc", "property": "Pockels effect", "method": {"name": "r²SCAN perturbation theory for χ⁽²⁾, the Raman tensors and the Born charges, and r²SCAN+rVV10 finite displacements for the vibrations at Γ, in a clamped cell at 0 K and at low optical frequency", "program": "The DFT code, with our own scripts for combining those by Veithen, Gonze and Ghosez's formula", "known_error": "In our tests on ten bulk crystals with gaps over 1.5 eV in r²SCAN, a main entry was typically 16% from the measured one and 0.6 to 1.3 times it, but three or four times off against films of AlN and GaN, and other entries were rougher."}, "notes": ["r is in Voigt's notation, with x along a, y along b and z normal to both. Symmetry gives the entries that aren't listed, and all change sign in the inverted crystal.", "Each largest value is over all polarisations of the light and directions of the field. The field's sense, which isn't given, is the one that makes r positive, and its parts' signs follow that.", "A field E changes the refractive index n by −n³rE/2.", "The electrons' and the ions' parts are given for the six largest entries only.", "The remaining notes are on the crystal's structure and ground state.", "The gap in r²SCAN+rVV10 is typically 20 to 30% too narrow, by our tests."], "structure": {"cell": {"a": 5.391, "b": 9.093, "c": 18.757, "beta": 96.66}, "sites": [["Mg", "4a", 0, 0.0072, 0], ["Mg", "4a", 0.0324, 0.3366, 0.4999], ["Mg", "4a", 0.0645, 0.3197, 0.9993], ["Si", "4a", 0.2662, 0.4951, 0.6488], ["Si", "4a", 0.2667, 0.1689, 0.1485], ["Si", "4a", 0.2973, 0.3421, 0.3508], ["Si", "4a", 0.2989, 0.3219, 0.8509], ["O", "4a", 0.029, 0.2681, 0.3228], ["O", "4a", 0.0308, 0.2465, 0.8239], ["O", "4a", 0.2314, 0.4937, 0.5611], ["O", "4a", 0.2348, 0.1715, 0.061], ["O", "4a", 0.2647, 0.3371, 0.1776], ["O", "4a", 0.2527, 0.1322, 0.5338], ["O", "4a", 0.3124, 0.0405, 0.4657], ["O", "4a", 0.2999, 0.4896, 0.8219], ["O", "4a", 0.3286, 0.3446, 0.4383], ["O", "4a", 0.3342, 0.3207, 0.9386], ["O", "4a", 0.5341, 0.4194, 0.6762], ["O", "4a", 0.5352, 0.0952, 0.1762]], "relaxed_in": "r²SCAN+rVV10", "starting_structure": "a calculated one from the Alexandria database"}, "values": {"largest_r_pm_per_V": 0.02, "largest_n3r_pm_per_V": 0.08, "largest_n3r_over_the_permittivity_along_the_field_pm_per_V": 0.02, "of_the_largest_r": {"light_polarised": "at θ = 3° from z and φ = 0° from x", "field": "along z", "electrons_part_pm_per_V": 0.01, "ions_part_pm_per_V": 0.01, "clamped_permittivity_along_the_field": 4.68, "vibrations_that_give_most": [{"frequency_cm-1": 674, "part_pm_per_V": -0.05, "kinetic_energy": "52% on O, 31% on Si and 17% on Mg"}, {"frequency_cm-1": 675, "part_pm_per_V": 0.05, "kinetic_energy": "76% on O and 21% on Si"}, {"frequency_cm-1": 363, "part_pm_per_V": -0.05, "kinetic_energy": "35% on Si, 33% on Mg and 32% on O"}]}, "of_the_largest_n3r_over_the_permittivity": {"light_polarised": "at θ = 1° from z and φ = 180° from x", "field": "at θ = 14° from z and φ = 180° from x", "refractive_index": 1.534, "r_pm_per_V": 0.02, "electrons_part_pm_per_V": 0.01, "ions_part_pm_per_V": 0.01, "clamped_permittivity_along_the_field": 4.33, "vibrations_that_give_most": [{"frequency_cm-1": 674, "part_pm_per_V": -0.05, "kinetic_energy": "52% on O, 31% on Si and 17% on Mg"}, {"frequency_cm-1": 675, "part_pm_per_V": 0.05, "kinetic_energy": "76% on O and 21% on Si"}]}, "r_pm_per_V": {"r33": 0.02, "r62": -0.01, "r13": 0.01, "r23": 0.0, "r42": 0.0, "r51": 0.0, "r53": 0.0, "r31": 0.0}, "electrons_parts_pm_per_V": {"r33": 0.01, "r62": 0.0, "r13": 0.0, "r23": 0.0, "r42": 0.0, "r51": 0.0}, "ions_parts_pm_per_V": {"r33": 0.01, "r62": -0.01, "r13": 0.01, "r23": 0.0, "r42": 0.0, "r51": 0.0}, "refractive_indices_for_light_polarised": {"at θ = 9° from z and φ = 0° from x": 1.533, "at θ = 81° from z and φ = 180° from x": 1.571, "along b": 1.573}}, "ground_state": {"method": "r²SCAN+rVV10", "program": "dft", "energy_above_hull_meV_per_atom": 118, "magnetic_order": "none"}, "notes_on_the_results": {"notes": ["The electrons' response keeps r²SCAN's own gap, which is about 3.8 eV on its k-mesh, though a mesh can miss the band edges. The cell is clamped, as above its acoustic resonances, so the part that a piezoelectric strain adds is left out.", "The product n³r is largest for about the same light and field as r.", "The remaining notes are on the crystal's structure and ground state.", "Another structure of this formula, one from the Materials Project in space group P-1, lies 7 meV per atom below the crystal."]}, "run_times": {"this_property": ["r²SCAN DFPT Raman tensors and χ⁽²⁾ with their ground state (38 atoms, 9 k-points, 16-point k-mesh for the density and further k-points of its own for the field's response): 3.7 min on 16 vCPUs (Intel Xeon).", "r²SCAN+rVV10 finite-difference Γ-point phonons with their ground state (38 atoms, 24 k-points): 13 min on 16 vCPUs (AMD EPYC).", "r²SCAN DFPT permittivity and Born charges with their ground state (38 atoms, 24 k-points, further k-points of its own for the field's response): 60 s on 16 vCPUs (AMD EPYC).", "Together these used 4.6 vCPU-hours."]}}